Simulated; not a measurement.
{"material": "monolayer GaS on TiC(100)", "family": "contacts to monolayer semiconductors", "design": {"channel": "GaS", "contact": "TiC", "face": null}, "system": "monolayer GaS on TiC(100)", "channel": "GaS", "contact": "TiC", "contact_structure": "rock salt", "contact_face": "(100)", "method": "One unstrained sheet on a slab of the contact, relaxed in r²SCAN+rVV10 by our DFT code, with 0.1 eV of Gaussian smearing, from a structure that the learned potential PET-MAD had chosen and relaxed. The free sheet's HSE06 band edges, with spin–orbit shifts from r²SCAN in VASP, are placed by the electrostatic potential at the sheet's innermost atoms. The values are the cells' weighted mean.", "check_against_measurements": {"summary": "Against published spectra of 18 monolayers on clean conductors (such as those of Bruix et al.), hole barriers were 0.20 eV off (root mean square, and 0.64 at worst), and the change from one channel to another 0.13 eV off, while three monolayer transistors' electron barriers (Xing et al. and Liu et al.) were 0.16 to 0.63 eV under the calculated ones. The change from one contact to another is much less sure: in those spectra it was 0.23 eV off, no better than predicting no change (0.20), and in devices, mostly of thicker flakes that were calculated as one sheet, it was 0.34 eV off against 0.42, a gain that rests on one laboratory's series, with only 5 of 14 large calculated changes measured at half their size or more. One more measured contact gave no result, as its relaxation didn't settle. A later comparison, with one spectrum each of MoSSe, WSSe, PtTe₂, phosphorene, arsenene and PbI₂ (such as that of Sakano et al.), was worse: their hole barriers were 0.38 eV off (0.73 for phosphorene), and a change of channel 0.41 eV, against 0.73 for predicting none. Beyond those, only the dichalcogenides of Mo and W, PtSe₂, InSe and GaSe were compared. The other properties, the metallic compounds and most of the other contacts weren't.", "properties": {"electron barrier": {"bar": "missed, with an error of 0.23 eV in a change of contact in spectra, against 0.20 for predicting no change, though it met the bar in devices and, over all the spectra, for a change of channel", "least_change_taken_as_resolved": "0.45 eV"}, "hole barrier": {"bar": "missed, with an error of 0.23 eV in a change of contact in spectra, against 0.20 for predicting no change, though it met the bar in devices and, over all the spectra, for a change of channel", "least_change_taken_as_resolved": "0.45 eV"}}, "failed": {"a barrier's change between two contacts, against spectra": "an error in a change of 0.23 eV, against a bar of 0.40 and 0.20 for predicting no change, though it beat that against devices"}}, "limits": "This is an ideal, clean and static contact to an undoped sheet, unlike a metal that is evaporated straight onto one. The free sheet's edges are moved rigidly, which leaves out the contact's screening of the gap and the mixing of their states. Barriers read from transistors can be far lower. Only pure Fe, Co and Ni have spin, and no charge density wave is looked for, though a contact's free top layer can relax into one. The sheet can shift one thin slab's work function by up to about 0.3 eV.", "definitions": "The electron barrier is the sheet's conduction edge less the Fermi level, and the hole barrier the Fermi level less its valence edge. The spacing is between the two facing planes of atoms. The work of separation parts the two without letting either relax.", "free_sheet": {"structure": "GaSe type", "lattice_A": [3.576, 3.576], "ionisation_energy_eV": 6.808, "electron_affinity_eV": 3.534}, "values": {"electron_barrier_eV": 0.695, "hole_barrier_eV": 2.58, "work_function_of_slab_underside_eV": 4.636, "vacuum_level_change_on_adding_sheet_eV": -0.389, "rigid_work_of_separation_J_per_m2": 0.461, "spacing_between_outer_planes_A": 2.954}, "cells": [{"contact_thickness": "5 planes", "contact_strains": [0.0136, -0.0247], "area_A2": 55.37, "weight": 0.5, "values": {"electron_barrier_eV": 0.718, "hole_barrier_eV": 2.556, "work_function_of_slab_underside_eV": 4.663, "vacuum_level_change_on_adding_sheet_eV": -0.393, "rigid_work_of_separation_J_per_m2": 0.464, "spacing_between_outer_planes_A": 2.949}, "largest_force_eV_per_A": 0.02, "structure_from_learned_potential": {"cell_A": [[0.0, 6.194, 0.0], [-8.94, -3.097, 0.0], [0.0, 0.0, 30.213]], "symbols": ["Ga", "Ga", "S", "S", "Ga", "Ga", "S", "S", "Ga", "Ga", "S", "S", "Ga", "Ga", "S", "S", "Ga", "Ga", "S", "S", "Ti", "Ti", "Ti", "Ti", "Ti", "Ti", "C", "C", "C", "C", "C", "C", "Ti", "Ti", "Ti", "Ti", "Ti", "Ti", "C", "C", "C", "C", "C", "C", "Ti", "Ti", "Ti", "Ti", "Ti", "Ti", "C", "C", "C", "C", "C", "C", "Ti", "Ti", "Ti", "Ti", "Ti", "Ti", "C", "C", "C", "C", "C", "C", "Ti", "Ti", "Ti", "Ti", "Ti", "Ti", "C", "C", "C", "C", "C", "C"], "positions_A": [[-7.452, 4.143, 22.127], [-7.452, 4.148, 19.684], [-7.451, 6.234, 23.161], [-7.453, 6.209, 18.615], [-3.893, 4.156, 22.11], [-3.902, 4.161, 19.66], [-3.871, 6.226, 23.183], [-3.826, 6.216, 18.577], [-5.648, 7.264, 22.094], [-5.643, 7.271, 19.642], [-5.662, 9.313, 23.212], [-5.693, 9.326, 18.552], [-0.315, 4.167, 22.095], [-0.32, 4.175, 19.643], [-0.301, 6.216, 23.213], [-0.27, 6.229, 18.552], [-2.069, 7.252, 22.11], [-2.063, 7.258, 19.66], [-2.093, 9.322, 23.183], [-2.136, 9.313, 18.58], [-0.004, 0.002, 15.67], [-2.99, 0.0, 15.65], [-5.962, -0.001, 15.618], [0.005, 3.096, 15.618], [-2.967, 3.097, 15.65], [-5.953, 3.099, 15.67], [-7.449, -1.554, 15.694], [-1.487, 1.547, 15.699], [-4.468, 1.557, 15.702], [-7.449, 1.56, 15.699], [-1.49, 4.654, 15.702], [-4.471, 4.644, 15.699], [-7.45, 1.548, 13.531], [-1.49, 4.645, 13.531], [-4.47, 4.645, 13.531], [-7.45, -1.548, 13.531], [-1.49, 1.548, 13.531], [-4.47, 1.548, 13.531], [-5.96, 3.097, 13.544], [0.0, 0.0, 13.544], [-2.98, 0.0, 13.544], [-5.96, 0.0, 13.544], [0.0, 3.097, 13.544], [-2.98, 3.097, 13.544], [-5.96, 0.0, 11.362], [0.0, 3.097, 11.362], [-2.98, 3.097, 11.362], [-5.96, 3.097, 11.362], [0.0, 0.0, 11.362], [-2.98, 0.0, 11.362], [-4.47, 1.548, 11.358], [-7.45, 1.548, 11.358], [-1.49, 4.645, 11.358], [-4.47, -1.548, 11.358], [-7.45, -1.548, 11.358], [-1.49, 1.548, 11.358], [-4.47, -1.548, 9.202], [-7.45, -1.548, 9.202], [-1.49, 1.548, 9.202], [-4.47, 1.548, 9.202], [-7.45, 1.548, 9.202], [-1.49, 4.645, 9.202], [-2.98, 0.0, 9.188], [-5.96, 0.0, 9.188], [0.0, 3.097, 9.188], [-2.98, 3.097, 9.188], [-5.96, 3.097, 9.188], [0.0, 6.194, 9.188], [-2.98, 3.097, 7.102], [-5.96, 3.097, 7.102], [0.0, 0.0, 7.102], [-2.98, 0.0, 7.102], [-5.96, 0.0, 7.102], [0.0, 3.097, 7.102], [-1.49, 4.645, 7.0], [-4.47, -1.548, 7.0], [-7.45, -1.548, 7.0], [-1.49, 1.548, 7.0], [-4.47, 1.548, 7.0], [-7.45, 1.548, 7.0]]}, "structure_after_dft": {"cell_A": [[0.0, 6.194, 0.0], [-8.94, -3.097, 0.0], [0.0, 0.0, 30.213]], "symbols": ["Ga", "Ga", "S", "S", "Ga", "Ga", "S", "S", "Ga", "Ga", "S", "S", "Ga", "Ga", "S", "S", "Ga", "Ga", "S", "S", "Ti", "Ti", "Ti", "Ti", "Ti", "Ti", "C", "C", "C", "C", "C", "C", "Ti", "Ti", "Ti", "Ti", "Ti", "Ti", "C", "C", "C", "C", "C", "C", "Ti", "Ti", "Ti", "Ti", "Ti", "Ti", "C", "C", "C", "C", "C", "C", "Ti", "Ti", "Ti", "Ti", "Ti", "Ti", "C", "C", "C", "C", "C", "C", "Ti", "Ti", "Ti", "Ti", "Ti", "Ti", "C", "C", "C", "C", "C", "C"], "positions_A": [[-7.433, 4.123, 22.146], [-7.433, 4.133, 19.712], [-7.432, 6.215, 23.168], [-7.432, 6.205, 18.668], [-3.879, 4.141, 22.138], [-3.88, 4.154, 19.699], [-3.85, 6.211, 23.2], [-3.82, 6.212, 18.623], [-5.627, 7.256, 22.125], [-5.625, 7.273, 19.681], [-5.647, 9.301, 23.236], [-5.665, 9.321, 18.584], [-0.296, 4.159, 22.125], [-0.299, 4.177, 19.682], [-0.278, 6.204, 23.238], [-0.262, 6.225, 18.583], [-2.046, 7.236, 22.139], [-2.046, 7.25, 19.7], [-2.075, 9.308, 23.198], [-2.105, 9.308, 18.627], [-0.006, 0.0, 15.647], [-2.993, -0.0, 15.629], [-5.967, -0.0, 15.604], [0.006, 3.096, 15.603], [-2.967, 3.096, 15.628], [-5.954, 3.097, 15.646], [-7.45, -1.549, 15.708], [-1.49, 1.548, 15.71], [-4.472, 1.55, 15.711], [-7.45, 1.55, 15.709], [-1.489, 4.647, 15.711], [-4.47, 4.645, 15.71], [-7.45, 1.548, 13.508], [-1.49, 4.645, 13.508], [-4.47, 4.645, 13.508], [-7.45, -1.548, 13.508], [-1.49, 1.548, 13.508], [-4.47, 1.548, 13.508], [-5.96, 3.097, 13.534], [0.0, 0.0, 13.534], [-2.98, 0.0, 13.534], [-5.96, 0.0, 13.534], [0.0, 3.097, 13.534], [-2.98, 3.097, 13.534], [-5.96, 0.0, 11.356], [0.0, 3.097, 11.356], [-2.98, 3.097, 11.356], [-5.96, 3.097, 11.356], [0.0, 0.0, 11.356], [-2.98, 0.0, 11.356], [-4.47, 1.548, 11.352], [-7.45, 1.548, 11.352], [-1.49, 4.645, 11.352], [-4.47, -1.548, 11.352], [-7.45, -1.548, 11.352], [-1.49, 1.548, 11.352], [-4.47, -1.548, 9.205], [-7.45, -1.548, 9.205], [-1.49, 1.548, 9.205], [-4.47, 1.548, 9.205], [-7.45, 1.548, 9.205], [-1.49, 4.645, 9.205], [-2.98, 0.0, 9.174], [-5.96, 0.0, 9.174], [0.0, 3.097, 9.174], [-2.98, 3.097, 9.174], [-5.96, 3.097, 9.174], [0.0, 6.194, 9.174], [-2.98, 3.097, 7.092], [-5.96, 3.097, 7.092], [0.0, 0.0, 7.092], [-2.98, 0.0, 7.092], [-5.96, 0.0, 7.092], [0.0, 3.097, 7.092], [-1.49, 4.645, 6.987], [-4.47, -1.548, 6.987], [-7.45, -1.548, 6.987], [-1.49, 1.548, 6.987], [-4.47, 1.548, 6.987], [-7.45, 1.548, 6.987]]}}, {"contact_thickness": "6 planes", "contact_strains": [0.0136, -0.0247], "area_A2": 55.37, "weight": 0.5, "values": {"electron_barrier_eV": 0.671, "hole_barrier_eV": 2.603, "work_function_of_slab_underside_eV": 4.609, "vacuum_level_change_on_adding_sheet_eV": -0.385, "rigid_work_of_separation_J_per_m2": 0.459, "spacing_between_outer_planes_A": 2.959}, "largest_force_eV_per_A": 0.024, "structure_from_learned_potential": {"cell_A": [[0.0, 6.194, 0.0], [-8.94, -3.097, 0.0], [0.0, 0.0, 32.394]], "symbols": ["Ga", "Ga", "S", "S", "Ga", "Ga", "S", "S", "Ga", "Ga", "S", "S", "Ga", "Ga", "S", "S", "Ga", "Ga", "S", "S", "Ti", "Ti", "Ti", "Ti", "Ti", "Ti", "C", "C", "C", "C", "C", "C", "Ti", "Ti", "Ti", "Ti", "Ti", "Ti", "C", "C", "C", "C", "C", "C", "Ti", "Ti", "Ti", "Ti", "Ti", "Ti", "C", "C", "C", "C", "C", "C", "Ti", "Ti", "Ti", "Ti", "Ti", "Ti", "C", "C", "C", "C", "C", "C", "Ti", "Ti", "Ti", "Ti", "Ti", "Ti", "C", "C", "C", "C", "C", "C", "Ti", "Ti", "Ti", "Ti", "Ti", "Ti", "C", "C", "C", "C", "C", "C"], "positions_A": [[-7.452, 4.143, 24.308], [-7.452, 4.148, 21.865], [-7.451, 6.234, 25.343], [-7.453, 6.209, 20.796], [-3.893, 4.156, 24.291], [-3.901, 4.161, 21.841], [-3.872, 6.226, 25.365], [-3.826, 6.216, 20.759], [-5.648, 7.264, 24.275], [-5.643, 7.272, 21.823], [-5.662, 9.313, 25.393], [-5.693, 9.327, 20.734], [-0.315, 4.167, 24.276], [-0.32, 4.175, 21.825], [-0.301, 6.216, 25.394], [-0.27, 6.229, 20.734], [-2.07, 7.253, 24.291], [-2.064, 7.258, 21.841], [-2.093, 9.323, 25.365], [-2.136, 9.314, 20.761], [-0.004, 0.002, 17.85], [-2.989, 0.0, 17.83], [-5.962, -0.0, 17.798], [0.005, 3.096, 17.798], [-2.967, 3.098, 17.83], [-5.953, 3.099, 17.85], [-7.449, -1.553, 17.875], [-1.487, 1.548, 17.88], [-4.468, 1.558, 17.882], [-7.449, 1.56, 17.88], [-1.49, 4.654, 17.883], [-4.471, 4.645, 17.88], [-7.45, 1.548, 15.709], [-1.49, 4.645, 15.709], [-4.47, 4.645, 15.709], [-7.45, -1.548, 15.709], [-1.49, 1.548, 15.709], [-4.47, 1.548, 15.709], [-5.96, 3.097, 15.726], [0.0, 0.0, 15.726], [-2.98, 0.0, 15.726], [-5.96, 0.0, 15.726], [0.0, 3.097, 15.726], [-2.98, 3.097, 15.726], [-5.96, 0.0, 13.542], [0.0, 3.097, 13.542], [-2.98, 3.097, 13.542], [-5.96, 3.097, 13.542], [0.0, 0.0, 13.542], [-2.98, 0.0, 13.542], [-4.47, 1.548, 13.542], [-7.45, 1.548, 13.542], [-1.49, 4.645, 13.542], [-4.47, -1.548, 13.542], [-7.45, -1.548, 13.542], [-1.49, 1.548, 13.542], [-4.47, -1.548, 11.364], [-7.45, -1.548, 11.364], [-1.49, 1.548, 11.364], [-4.47, 1.548, 11.364], [-7.45, 1.548, 11.364], [-1.49, 4.645, 11.364], [-2.98, 0.0, 11.359], [-5.96, 0.0, 11.359], [0.0, 3.097, 11.359], [-2.98, 3.097, 11.359], [-5.96, 3.097, 11.359], [0.0, 6.194, 11.359], [-2.98, 3.097, 9.205], [-5.96, 3.097, 9.205], [0.0, 0.0, 9.205], [-2.98, 0.0, 9.205], [-5.96, 0.0, 9.205], [0.0, 3.097, 9.205], [-1.49, 4.645, 9.188], [-4.47, -1.548, 9.188], [-7.45, -1.548, 9.188], [-1.49, 1.548, 9.188], [-4.47, 1.548, 9.188], [-7.45, 1.548, 9.188], [-1.49, 1.548, 7.102], [-4.47, 1.548, 7.102], [-7.45, 1.548, 7.102], [-1.49, 4.645, 7.102], [-4.47, -1.548, 7.102], [-7.45, -1.548, 7.102], [0.0, 3.097, 7.0], [-2.98, 3.097, 7.0], [-5.96, 3.097, 7.0], [0.0, 0.0, 7.0], [-2.98, 0.0, 7.0], [-5.96, 0.0, 7.0]]}, "structure_after_dft": {"cell_A": [[0.0, 6.194, 0.0], [-8.94, -3.097, 0.0], [0.0, 0.0, 32.394]], "symbols": ["Ga", "Ga", "S", "S", "Ga", "Ga", "S", "S", "Ga", "Ga", "S", "S", "Ga", "Ga", "S", "S", "Ga", "Ga", "S", "S", "Ti", "Ti", "Ti", "Ti", "Ti", "Ti", "C", "C", "C", "C", "C", "C", "Ti", "Ti", "Ti", "Ti", "Ti", "Ti", "C", "C", "C", "C", "C", "C", "Ti", "Ti", "Ti", "Ti", "Ti", "Ti", "C", "C", "C", "C", "C", "C", "Ti", "Ti", "Ti", "Ti", "Ti", "Ti", "C", "C", "C", "C", "C", "C", "Ti", "Ti", "Ti", "Ti", "Ti", "Ti", "C", "C", "C", "C", "C", "C", "Ti", "Ti", "Ti", "Ti", "Ti", "Ti", "C", "C", "C", "C", "C", "C"], "positions_A": [[-7.431, 4.125, 24.328], [-7.431, 4.134, 21.893], [-7.43, 6.216, 25.35], [-7.43, 6.206, 20.85], [-3.876, 4.142, 24.319], [-3.878, 4.155, 21.88], [-3.848, 6.212, 25.382], [-3.818, 6.213, 20.804], [-5.625, 7.256, 24.306], [-5.623, 7.273, 21.863], [-5.645, 9.302, 25.417], [-5.663, 9.322, 20.766], [-0.294, 4.161, 24.307], [-0.297, 4.178, 21.863], [-0.276, 6.205, 25.419], [-0.26, 6.226, 20.765], [-2.044, 7.237, 24.32], [-2.045, 7.25, 21.881], [-2.073, 9.309, 25.38], [-2.102, 9.31, 20.809], [-0.005, 0.0, 17.816], [-2.992, -0.0, 17.799], [-5.967, -0.0, 17.774], [0.006, 3.096, 17.774], [-2.967, 3.096, 17.797], [-5.954, 3.097, 17.816], [-7.45, -1.549, 17.881], [-1.49, 1.548, 17.884], [-4.471, 1.55, 17.884], [-7.45, 1.551, 17.882], [-1.488, 4.647, 17.884], [-4.47, 4.645, 17.883], [-7.45, 1.548, 15.677], [-1.49, 4.645, 15.677], [-4.47, 4.645, 15.677], [-7.45, -1.548, 15.677], [-1.49, 1.548, 15.677], [-4.47, 1.548, 15.677], [-5.96, 3.097, 15.706], [0.0, 0.0, 15.706], [-2.98, 0.0, 15.706], [-5.96, 0.0, 15.706], [0.0, 3.097, 15.706], [-2.98, 3.097, 15.706], [-5.96, 0.0, 13.525], [0.0, 3.097, 13.525], [-2.98, 3.097, 13.525], [-5.96, 3.097, 13.525], [0.0, 0.0, 13.525], [-2.98, 0.0, 13.525], [-4.47, 1.548, 13.535], [-7.45, 1.548, 13.535], [-1.49, 4.645, 13.535], [-4.47, -1.548, 13.535], [-7.45, -1.548, 13.535], [-1.49, 1.548, 13.535], [-4.47, -1.548, 11.368], [-7.45, -1.548, 11.368], [-1.49, 1.548, 11.368], [-4.47, 1.548, 11.368], [-7.45, 1.548, 11.368], [-1.49, 4.645, 11.368], [-2.98, 0.0, 11.353], [-5.96, 0.0, 11.353], [0.0, 3.097, 11.353], [-2.98, 3.097, 11.353], [-5.96, 3.097, 11.353], [0.0, 6.194, 11.353], [-2.98, 3.097, 9.218], [-5.96, 3.097, 9.218], [0.0, 0.0, 9.218], [-2.98, 0.0, 9.218], [-5.96, 0.0, 9.218], [0.0, 3.097, 9.218], [-1.49, 4.645, 9.184], [-4.47, -1.548, 9.184], [-7.45, -1.548, 9.184], [-1.49, 1.548, 9.184], [-4.47, 1.548, 9.184], [-7.45, 1.548, 9.184], [-1.49, 1.548, 7.104], [-4.47, 1.548, 7.104], [-7.45, 1.548, 7.104], [-1.49, 4.645, 7.104], [-4.47, -1.548, 7.104], [-7.45, -1.548, 7.104], [0.0, 3.097, 6.996], [-2.98, 3.097, 6.996], [-5.96, 3.097, 6.996], [0.0, 0.0, 6.996], [-2.98, 0.0, 6.996], [-5.96, 0.0, 6.996]]}}], "run_times": ["starting structure from the learned potential PET-MAD, 2 runs (80 to 92 atoms): 49 to 64 s each on 16 vCPUs (AMD EPYC).", "r²SCAN+rVV10 relaxation in our DFT code, 2 runs (80 to 92 atoms): 417 to 634 s each on 16 vCPUs (Intel Xeon).", "r²SCAN+rVV10 single point in our DFT code, 2 runs (80 to 92 atoms): 74 to 215 s each on 60 vCPUs (AMD EPYC).", "r²SCAN+rVV10 single points on the whole and its two parts in our DFT code, 2 runs (80 to 92 atoms): 136 to 177 s each on 16 vCPUs (AMD EPYC, Intel Xeon)."]}